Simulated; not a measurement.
{"formula": "BaAlF5", "space_group": "P2_1", "property": "Seebeck coefficient against doping and temperature", "of": {"carriers": "electrons"}, "method": {"name": "Boltzmann equation at a constant relaxation time, on HSE06's bands with spin–orbit coupling, as our own script fitted them to its levels and r²SCAN's", "program": "The DFT code and BoltzTraP2 26.3.1", "known_error": "In our only tests with gaps over 1 eV in r²SCAN, on three oxides and TiCoSb, whose gaps reach 2.2 eV, it fell short of all 14 measured coefficients, typically by a third. Our checks add no k-points between the lines that a note describes, so a value can occasionally be off by several times what they show, above all where many bands cross near an edge, as in a supercell."}, "notes": ["Each mass is that of one parabolic band with as many electrons and the same conductivity or Seebeck coefficient.", "The values without an axis are for grains of all orientations side by side. In so low a symmetry the axes are the conductivity's principal ones, which are found anew at each doping and temperature.", "While one sign of carrier conducts, the coefficient depends on how the relaxation time changes with energy, and not on its length. The second set of values has scattering in proportion to the density of states, which in doped crystals missed measurements by more, nearly always falling short, and sometimes had the wrong sign.", "The highest power factor is sought among the dopings of 10¹⁷ to 10²¹ per cm³ that give the coefficient the carriers' own sign, and leave the Fermi level within 0.5 eV of the gap.", "Doping only moves the Fermi level in the static crystal's bands, which is crude at 10²¹ per cm³. Phonon drag and polarons are left out, and whether the crystal can be so doped or so heated isn't calculated.", "The remaining notes are on the crystal's structure and ground state.", "A real form can lie above another if it is made at high pressure or temperature. DFT can also misrank two forms, as r²SCAN puts rutile above anatase, and hcp Co above bcc.", "The gap of a halide in r²SCAN is typically 25 to 35% too narrow, by our tests."], "values": {"net_doping_per_cm3": [1e+18, 1e+19, 1e+20, 1e+21], "seebeck_coefficient_microvolt_per_K": {"300 K": [-405, -214, -69, null], "600 K": [-495, -299, -125, null], "900 K": [-548, -351, -166, null]}, "seebeck_coefficient_with_scattering_by_density_of_states_microvolt_per_K": {"300 K": [-360, -173, -45, null], "600 K": [-447, -253, -88, null], "900 K": [-498, -302, -123, null]}, "seebeck_coefficient_by_axis_microvolt_per_K": {"best conducting": {"300 K": [null, null, -70, null], "600 K": [null, null, -127, null], "900 K": [-550, -353, -169, null]}, "second": {"300 K": [null, null, -69, null], "600 K": [-494, -298, -124, null], "900 K": [-547, -350, -165, null]}, "third": {"300 K": [-404, -213, -69, null], "600 K": [-494, -298, -124, null], "900 K": [-547, -350, -165, null]}}, "conductivity_over_relaxation_time_1e18_per_ohm_m_s": {"300 K": [null, null, 5.3, null], "600 K": [0.054, 0.54, 5.2, null], "900 K": [0.052, 0.52, 5.1, null]}, "conductivity_over_relaxation_time_by_axis_1e18_per_ohm_m_s": {"best conducting": {"300 K": [null, null, 5.6, null], "600 K": [null, null, 5.6, null], "900 K": [0.056, 0.56, 5.5, null]}, "second": {"300 K": [null, null, 5.2, null], "600 K": [0.052, 0.52, 5.0, null], "900 K": [0.051, 0.51, 4.9, null]}, "third": {"300 K": [0.053, 0.53, 5.1, null], "600 K": [0.052, 0.51, 5.0, null], "900 K": [0.05, 0.5, 4.8, null]}}, "fermi_level_above_the_conduction_band_bottom_eV": {"300 K": [-0.05, 0.01, 0.15, null], "600 K": [-0.17, -0.04, 0.13, null], "900 K": [-0.3, -0.12, 0.11, null]}, "conductivity_mass_in_electron_masses": {"300 K": [null, null, 0.53, null], "600 K": [0.52, 0.53, 0.54, null], "900 K": [0.54, 0.54, 0.56, null]}, "seebeck_mass_in_electron_masses": {"300 K": [0.5, 0.5, 0.51, null], "600 K": [0.5, 0.51, 0.51, null], "900 K": [0.51, 0.51, 0.51, null]}, "highest_power_factor_over_relaxation_time_1e10_W_per_m_K2_s": {"300 K": null, "600 K": 8.1, "900 K": 14}, "doping_at_that_power_factor_per_cm3": {"300 K": null, "600 K": 9e+19, "900 K": 1e+20}, "seebeck_coefficient_at_that_power_factor_microvolt_per_K": {"300 K": null, "600 K": -132, "900 K": -140}, "gap_of_these_bands_eV": 9.79}, "structure": {"cell": {"a": 5.257, "b": 9.672, "c": 7.383, "beta": 91.17}, "sites": [["Ba", "2a", 0.0147, 0, 0.387], ["Ba", "2a", 0.4856, 0.3459, 0.1401], ["Al", "2a", 0.017, 0.6308, 0.0758], ["Al", "2a", 0.4745, 0.2356, 0.6311], ["F", "2a", 0.0128, 0.7593, 0.9019], ["F", "2a", 0.0475, 0.5141, 0.2585], ["F", "2a", 0.2, 0.2453, 0.7953], ["F", "2a", 0.2306, 0.5331, 0.9424], ["F", "2a", 0.2496, 0.0497, 0.0307], ["F", "2a", 0.2475, 0.252, 0.448], ["F", "2a", 0.2735, 0.7369, 0.5279], ["F", "2a", 0.2949, 0.7296, 0.1749], ["F", "2a", 0.4407, 0.0555, 0.6376], ["F", "2a", 0.4882, 0.4171, 0.6588]], "relaxed_in": "r²SCAN", "starting_structure": "a measured one from the Crystallography Open Database"}, "ground_state": {"method": "r²SCAN", "program": "dft", "energy_above_hull_meV_per_atom": 9, "magnetic_order": "none"}, "notes_on_the_results": {"notes": ["The bands are r²SCAN's, corrected by a fit to HSE06's own levels at 37 k-points. Near the edges the fit misses a point that is left out of it by about 2 meV, on average.", "The bands have a gap of 9.79 eV, against a gap of 8.48 eV in r²SCAN with spin–orbit coupling.", "Within 0.3 eV of their bottom, the conduction bands have minima at Γ (one valley).", "The sums count the calculated bands' states within 1.2 eV of the band edges, with BoltzTraP2's limit on the Fermi function's argument (fd._FD_XMAX) set to 60. For the second set, our script finds the mean squared velocity at each energy in bins of 0.005 meV, on up to eight randomly shifted k-meshes.", "BoltzTraP2 interpolated the bands from 382 k-points that symmetry leaves distinct, and misses further points near the edges by about 1 meV. The crystal's lattice planes lie up to 9.7 Å apart, so each k-point near a band edge was put on a line of 12 across the zone, at right angles to those planes. As a check, the sums were repeated with lines of half as many, and with a Fourier series that is smoother from one line to the next, each time with other random shifts. That changes the given tables of Seebeck coefficients and conductivities by 5% or less, with a coefficient's size taken as at least 86 μV/K and at most 500. Any that it changes by over 5%, or doesn't give, is null, as is an axis's coefficient wherever its conductivity is. So is any mass or power factor that rests on one, or itself changes by over 10%, or whose best doping isn't settled.", "A Seebeck coefficient is also null where the Fermi level would lie over 0.5 eV beyond the gap, which wasn't calculated.", "The remaining notes are on the crystal's structure and ground state.", "The crystal lies 9 meV per atom above another structure of this formula, a measured one (COD 1000129) in space group P2_12_12_1."]}, "run_times": {"this_property": ["r²SCAN+SOC single point with band energies, 4 runs (28 atoms, 24 k-points): from 26 s (bands at 7 k-points) to 86 s (bands at 70 k-points) on 16 vCPUs (AMD EPYC), summing to 4.0 min.", "Gaussian-process model of a hybrid's correction to the bands, 3 runs: 1 to 2 s each on 4 vCPUs (Intel Xeon), summing to 5 s.", "HSE06+SOC single point with band energies, 4 runs (28 atoms, 12 k-points, light settings): from 1.7 min (bands at 6 k-points) to 4.4 min (bands at 9 k-points) on 32 vCPUs, summing to 11 min.", "r²SCAN+SOC single point with band energies, 4 runs (28 atoms, 24 k-points, bands at 66 k-points): 2.0 to 3.6 min each on 16 vCPUs (Intel Xeon), summing to 10 min.", "BoltzTraP2, band interpolation and Boltzmann transport, 3 runs (28 atoms, 60 bands): from 91 s to 2.0 min (both of those: 382 irreducible k-points) on 4 vCPUs (AMD EPYC), summing to 5.2 min.", "BoltzTraP2, band interpolation and search for valleys (28 atoms, 60 bands, 124 irreducible k-points): 4 s on 4 vCPUs (AMD EPYC).", "Together these used 9.9 vCPU-hours."]}}